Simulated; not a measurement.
{"formula": "AgCo(SeO3)2", "space_group": "Pna2_1", "property": "refractive index and optical absorption", "method": {"name": "r²SCAN+U by independent particles, moved to HSE06's gap, without excitons, local fields, phonons or spin–orbit coupling", "program": "dft"}, "notes": ["The onsets share the error of HSE06's gap. In our tests on eight compounds of Cr, Fe, Co or Ni without moments, HSE06's gap was always wider than the measured one, by 0.5 to 2.3 eV, about as much as it lay above plain r²SCAN's.", "The remaining notes are on the crystal's structure and ground state.", "r²SCAN+U puts Cu's and Ag's filled d levels too high, so such a compound's gap is typically 0.8 to 1.5 eV too narrow, and can close."], "caution": "Some of these results are doubtful; see the notes after them.", "values": {"refractive_index_at_long_wavelengths": 2.14, "electronic_permittivity": 4.58, "refractive_index_at_589_nm": 2.23, "refractive_index_at_589_nm_by_polarisation": {"along a": 2.17, "along b": 2.26, "along c": 2.25}, "birefringence_at_long_wavelengths": 0.075, "birefringence_at_589_nm": 0.084, "abbe_number": 17, "onset_of_direct_absorption_at_1_per_μm_eV": 3.22, "onset_above_band_gap_eV": 0.35, "onset_of_direct_absorption_at_10_per_μm_eV": 3.88, "direct_absorption_at_589_nm_per_μm": 0, "efficiency_of_an_ideal_solar_cell_0.5_μm_thick_by_direct_absorption_percent": 2.5}, "structure": {"cell": {"a": 13.573, "b": 5.105, "c": 7.454}, "sites": [["Ag", "4a", 0.1201, 0.1116, 0], ["Co", "4a", 0.1262, 0.7902, 0.4891], ["Se", "4a", 0.0335, 0.3062, 0.6794], ["Se", "4a", 0.2158, 0.2707, 0.3016], ["O", "4a", 0.0141, 0.5889, 0.5608], ["O", "4a", 0.0409, 0.091, 0.5005], ["O", "4a", 0.0865, 0.7553, 0.2393], ["O", "4a", 0.1652, 0.8341, 0.7367], ["O", "4a", 0.2103, 0.4889, 0.4798], ["O", "4a", 0.2376, 0.9888, 0.4166]], "relaxed_in": "r²SCAN+U (U = 2.3 eV on Co)", "starting_structure": "a guess, made by putting other elements into another crystal's structure, and relaxing or resizing it with learned potentials"}, "ground_state": {"method": "r²SCAN+U", "program": "dft", "energy_above_hull_meV_per_atom": 12, "magnetic_order": "none"}, "notes_on_the_results": {"notes": ["The shift to HSE06's gap, of 1.15 eV, is probably set by d or f levels. It would then be false for the other transitions, and this spectrum far from the real one.", "Every transition is moved up by 1.15 eV, which makes the least direct gap 2.87 eV, as in HSE06. That is also its band gap.", "The transition across r²SCAN+U's least direct gap, at Γ, is forbidden or nearly so: its Kane energy 2|p|²/m is under 0.01 eV. The first transition at that point whose mean Kane energy is 1 eV or more lies 2.13 eV higher.", "Direct absorption that is under 1 per μm, but can still matter in a thick piece, begins at the least direct gap of 2.87 eV.", "Some polarisation reaches 1 per μm at 3.20 eV, and at 3.43 eV all of them do, a spread of 0.22 eV. By axis, it is first reached at 3.21 eV along a, 3.43 eV along b and 3.21 eV along c.", "Up to 10 eV, the mean ε₂, smoothed by 0.1 eV, has a peak of 5.7 at 6.5 eV.", "Sunlight (AM1.5G) offers 2.6 mA/cm² above the band gap of 2.87 eV, of which a film 500 nm thick on a mirror, with no reflection at its front, absorbs 1.1. With only the radiative loss of a perfect absorber with that gap, a film's efficiency would be 2.5%.", "If this gap lies between the filled and the empty d levels of Co, HSE06 may overstate it, since in pyrite it sets such levels over 1 eV farther apart than GW does (Zhang and Jiang, 2021, Front. Chem. 9, 747972). The onsets would then be too high, and the index too low."], "on_the_method": {"known_error": "In our test on pyrite, in which so large a shift was set by d levels, this method put the edge of absorption over 1 eV too high."}}, "run_times": {"this_property": ["HSE06 single point with band energies (40 atoms, 30 k-points, bands at 8 k-points): 71 s on 32 vCPUs (Intel Xeon).", "r²SCAN+U single point with independent-particle optics (40 atoms, 80 k-points, 40-point k-mesh for the optics, 342 bands, k·p interpolation between the k-points): 85 s on 16 vCPUs (AMD EPYC).", "r²SCAN+U single point with independent-particle optics (40 atoms, 80 k-points, 1 k-point for the optics, 76 empty bands): 83 s on 16 vCPUs (Intel Xeon).", "Together these used 83 vCPU-minutes."]}}